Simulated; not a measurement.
{"title": "Electromigration: the electrons' wind on dissolved Pd as it jumps into a vacancy of Au", "method": "Plane-wave PAW DFT, at 570 eV with a Fermi–Dirac smearing of 0.1 eV and no spin–orbit coupling, in a cell of 64 sites at the cold lattice. r²SCAN relaxed this named jump's ends, from shaken starts, and its path, by a nudged elastic band of five images, and searched its start and top for lower electronic states. Other routes through the crystal weren't searched here. On a spline through that band, and with no further relaxation, 11 images (half of them by symmetry) gave self-consistent Hamiltonians on 4×4×4 k-points, which the program projected on s, p and d orbitals on 2×2×2. The highest energy is that of a parabola through the top three. The wind is from our own script, and not from that program. It sets each Hamiltonian into the infinite crystal, solves for the scattered waves at the Fermi level (broadened by 0.06 eV) to all orders, fills them as a current would with one relaxation time for all, and sums their work on the atom and its yielding neighbours. Between images it interpolates the Hamiltonians by a cubic, and takes more points of that wherever the force peaks. PBEsol, RPBE and LAK take the same path, scaled to each one's own volume of the crystal, and start from the same spin state. This is a jump in the bulk, whereas atoms in a thin line mostly move along its boundaries and faces. LAK's energies aren't given.", "our tests": "From cells of 64 sites to ones of 108 or 125, r²SCAN's K changed by 1 to 11% for the own atoms of Al, Cu and Mo, by 9 µΩ·cm (over half of a value near zero) for Rh's, and by 40% for Ni in NiAl. From about 100 sites to twice as many, it changed by 7% for that jump and by 4% for one of Al in CuAl2. Twice as many images changed it by 2% or less for Mn in Cu and Nb in Al3Nb, by 3 and 12 µΩ·cm (17% and nearly all, of values near zero) for Ir in IrAl and Rh in RhSi, and by 6 to 48% for Co in Cu, Rh, Ir, W and Co2Si, whose electronic state seems to switch on the way. A band of 11 images changed it by at most 5% in five crooked jumps, and twice the broadening raised Mo's by 11%. On unrelaxed jumps in PBEsol, a rough second route through the program's own linear response gave the force at the top within about 15% in Cu and Al and 35% in Mo. The single relaxation time is untested, and matters most where electrons and holes nearly cancel.", "lab check": "This method missed its lab check. Against 14 firmly measured effective charges times resistivities, nearly all in noble or simple metals, the main method had the wrong sign in 1 (sodium, whose cold cell distorted), and erred by a factor of 1.7 on average, with a wrong sign counted as tenfold. Against 14 less certain ones it had the wrong sign in 4, and the factor was 3.3. In transition metals its sign was wrong in 3 of 4. Most measurements include the direct force, and laboratories differ severalfold. We found none for Ru, Mo, Rh, Ir, W or a compound.", "host": {"formula": "Au", "structure": "fcc", "space group": "Fm-3m (225)", "a, b and c in r²SCAN, Å": [4.124, 4.124, 4.124]}, "jump": {"sites": "from the Au site to another", "length, Å": 2.92, "in units of a, b and c": [0.0, 0.5, 0.5]}, "result": {"about": "K is the current's work over the whole jump, divided by the jump's length, the charge e and the current density. It's negative where the atom is pushed along the electrons' flow, towards the anode, and K over the metal's resistivity is the wind's part of this jump's effective charge Z*. The field's direct force isn't in it. An element's measured Z* combines all the jumps that carry it through the crystal, and a solute's also has the flow of vacancies around it.", "the wind's coefficient K, in µΩ·cm, for a current along the jump": {"r²SCAN": -62, "PBEsol": -69, "RPBE": -68, "LAK": -55}, "K with the Fermi level 0.05 eV lower and higher, in r²SCAN": [-64, -61], "direction": "As calculated, with the current along the jump, the wind pushes it along the electrons' flow in each method, and their range is 22% of their mean.", "the size of its mean force at 10 MA/cm², in r²SCAN, eV/µm": 0.062, "the highest energy over the start, with no current, eV": {"r²SCAN": 0.84, "PBEsol": 1.01, "RPBE": 0.78}, "rates": {"about": "The common logarithm of (kT/h) exp(−E/kT), per second, for this jump once the vacancy is there, with the highest energy as E. The prefactor is assumed, so it may be a power of ten or two off. In our tests, larger cells changed such barriers by up to 7%, or by up to about 2.5 powers of ten at 105 °C.", "105 °C": {"r²SCAN": 1.7, "PBEsol": -0.6, "RPBE": 2.5}, "400 °C": {"r²SCAN": 6.9, "PBEsol": 5.6, "RPBE": 7.3}}}, "along the path, in r²SCAN": {"the atom's progress along the jump at each image, Å": [0.0, 0.2, 0.46, 0.78, 1.12, 1.46, 1.8, 2.14, 2.46, 2.72, 2.92], "energy at each image, eV": [0.0, 0.06, 0.25, 0.53, 0.76, 0.84, 0.76, 0.53, 0.25, 0.06, 0.0], "K in each stretch between images, µΩ·cm": [-12, -27, -52, -84, -106, -106, -84, -52, -27, -12], "its nearest atoms in r²SCAN, Å": {"at the start": ["4 Au at 2.85", "2 Au at 2.88", "4 Au at 2.89", "1 Au at 2.90"], "at the top": ["4 Au at 2.68", "4 Au at 3.04"]}, "the whole defect's resistivity, µΩ·cm per at.%": {"by our script, with Ziman's formula, along the jump": {"at the start": 1.98, "at the middle image": 3.91}, "at the start, as a mean over directions": {"by that formula": 2.43, "by the program's own solver, in r²SCAN": 2.33}}}, "series": ["The electrons' wind on dissolved Pd in conductors for wiring", "The electrons' wind on atoms that jump 2.92 Å into a vacancy of Au"], "structures, in r²SCAN": {"crystal": {"primitive vectors, Å": [[0.0, 2.0622, 2.0622], [2.0622, 0.0, 2.0622], [2.0622, 2.0622, 0.0]], "atoms, Å": ["Au 0 0 0"], "supercell, in primitive vectors": [[4, 0, 0], [0, 4, 0], [0, 0, 4]]}, "the jump's two sites, Å": [[0.0, 0.0, 0.0], [0.0, 2.0622, 2.0622]], "the atom and its nearest at the start, from its first site": ["Pd -0.003 0.002 0", "Au -1.985 2.043 0.051", "Au -1.983 0.052 2.044", "Au 1.983 2.043 0.052", "Au 1.981 0.052 2.043", "Au -0.001 2.046 -2.032", "Au -0.001 -2.031 2.046", "Au -2.047 0.005 -2.042", "Au 2.046 -2.038 0.004", "Au -2.048 -2.043 0.006", "Au 2.046 0.008 -2.041", "Au 0 -2.049 -2.05", "Au 0.001 4.084 0.045", "Au 0 0.044 4.086", "Au -4.108 0.005 0.006", "Au 4.106 0.009 0.009", "Au 0 0.001 -4.126", "Au -0.001 -4.125 0"], "the atom and its nearest at the top, from its first site": ["Pd 0 1.031 1.031", "Au 2.234 -0.015 2.078", "Au 2.237 2.074 -0.012", "Au -2.237 -0.012 2.075", "Au -2.234 2.077 -0.016", "Au -0.003 -1.866 1.938", "Au 0.003 3.927 0.124", "Au -0.005 0.12 3.935", "Au 0.005 1.942 -1.873", "Au -2.051 4.056 2.057", "Au 2.051 -1.994 0.005", "Au -2.053 -1.993 0.003", "Au 2.053 4.055 2.059", "Au 2.05 2.055 4.059", "Au -2.054 2.056 4.055", "Au 2.054 0.006 -1.993", "Au -2.05 0.007 -1.998", "Au 0 4.046 4.048", "Au 0 -1.984 -1.985"]}, "run_times": ["r²SCAN relaxation of the perfect crystal (1 atoms): 6 s on 8 vCPUs (AMD EPYC).", "r²SCAN relaxations and nudged elastic band in the DFT code (63 atoms): 3,458 s on 16 vCPUs (Intel Xeon 6975P-C).", "r²SCAN single points along a jump, with their models in local orbitals, in the DFT code (63 atoms): 1,353 s on 16 vCPUs (AMD EPYC 9755).", "PBEsol stresses of the perfect crystal, for its volume, in the DFT code (1 atoms): 8 s on 8 vCPUs (AMD EPYC).", "PBEsol single points along a jump, with their models in local orbitals, in the DFT code (63 atoms): 777 s on 16 vCPUs (Intel Xeon 6975P-C).", "RPBE stresses of the perfect crystal, for its volume, in the DFT code (1 atoms): 7 s on 8 vCPUs (AMD EPYC).", "RPBE single points along a jump, with their models in local orbitals, in the DFT code (63 atoms): 823 s on 16 vCPUs (Intel Xeon 6975P-C).", "LAK stresses of the perfect crystal, for its volume, in the DFT code (1 atoms): 8 s on 8 vCPUs (AMD EPYC).", "LAK single points along a jump, with their models in local orbitals, in the DFT code (63 atoms): 1,097 s on 16 vCPUs (Intel Xeon 6975P-C).", "r²SCAN residual resistivity in the DFT code (63 atoms): 153 s on 16 vCPUs (Intel Xeon 6975P-C)."]}